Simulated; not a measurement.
{"formula": "Zr2TiNi4Sb4", "space_group": "I-42m", "property": "effective masses", "method": {"name": "r²SCAN without spin–orbit coupling or phonons, as the bare bands' conductivity masses, averaged over each edge's carriers at 300 K", "program": "The DFT code and BoltzTraP2 26.3.1", "known_error": "We have no test on the edges of a gap that may lie between d levels, whose masses depend strongly on the functional."}, "notes": ["A carrier's mass is the harmonic mean over directions.", "The distance to the next band is the least at one k-point, among the states within 0.1 eV of the edge.", "Values are capped at 50 mₑ. A heavier mass is only rough, and the interpolation's noise can make it far too light.", "Coordinates of k are in the reciprocal axes of the conventional cell."], "caution": "The crystal's structure or ground state is in some doubt; see the notes after the results.", "values": {"electron_mass_mₑ": 0.93, "electron_masses_by_direction_mₑ": {"in the ab plane": 1.4, "along c": 0.54}, "electron_density_of_states_mass_mₑ": 2.2, "effective_density_of_conduction_states_at_300_K_per_cm3": 8.3e+19, "conduction_bottom_at": "near k = (0.06, 0, 1)", "distance_to_the_next_conduction_band_eV": 0.0, "hole_mass_mₑ": 0.71, "hole_masses_by_direction_mₑ": {"in the ab plane": 0.47, "along c": "over 50"}, "hole_density_of_states_mass_mₑ": 2.1, "effective_density_of_valence_states_at_300_K_per_cm3": 7.7e+19, "valence_top_at": "zone-boundary point k = (0.5, 0.5, 0)", "distance_to_the_next_valence_band_eV": 0.2}, "structure": {"cell": {"a": 6.006, "c": 11.909}, "sites": [["Zr", "4d", 0, 0.5, 0.25], ["Ti", "2a", 0, 0, 0], ["Ni", "8i", 0.234, 0.234, 0.1254], ["Sb", "4c", 0, 0.5, 0], ["Sb", "4e", 0, 0, 0.2633]], "relaxed_in": "r²SCAN", "starting_structure": "a calculated one from the Open Quantum Materials Database"}, "ground_state": {"method": "r²SCAN", "program": "dft", "energy_above_hull_meV_per_atom": 13, "magnetic_order": "none"}, "notes_on_the_results": {"notes": ["Holes, whose edge lies at the zone-boundary point k = (0.5, 0.5, 0): 0.47 mₑ in the ab plane and 200 along c, with a harmonic mean of 0.71. Their density-of-states mass, with all bands and valleys, is 2.12 mₑ. At the edge's own wavevector, the next band lies 0.28 eV lower. Among the states within 0.1 eV of the edge, that vertical distance falls to about 0.20 eV.", "The remaining notes are on the crystal's structure and ground state.", "Without spin–orbit coupling, a narrow gap in r²SCAN of a compound of Sb, Te, Hg or Tl can be too wide as well as too narrow."]}, "run_times": {"this_property": ["r²SCAN single point with band energies (11 atoms, 5×5×5 k-mesh, bands at 30 k-points): 23 s on 4 vCPUs (AMD EPYC).", "r²SCAN single point with band energies, 5 runs (11 atoms, 5×5×5 k-mesh): from 19 s (bands at 186 k-points) to 32 s (bands at 320 k-points) on 16 vCPUs (AMD EPYC), summing to 2.0 min.", "BoltzTraP2, band interpolation and Boltzmann transport (11 atoms, 7 bands, 618 irreducible k-points): 19 s on 4 vCPUs (AMD EPYC).", "Together these used 36 vCPU-minutes."]}}